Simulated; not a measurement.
{"formula": "Ti4AuC2", "space_group": "Cmcm", "property": "electric field gradients and quadrupole couplings", "method": {"name": "r²SCAN", "program": "dft", "known_error": "These runs use's own PAW data, which differ from the ground state's."}, "notes": ["The gradients are for atoms at rest. Vzz is the tensor's principal value of largest size. A coupling is the size of eQVzz/h, for the isotope's tabulated quadrupole moment Q (Stone, IAEA, INDC(NDS)-0833, 2021). A site's number counts its element's sites in the structure's order.", "Spin–orbit coupling is left out, which can move the gradients at and beside Au. In our tests it moved some heavy elements' by next to nothing, and Bi's in Bi₂Se₃ by over half."], "caution": "Some of these results are doubtful; see the notes after them.", "values": {"sites": {"Ti1": {"Vzz_1e21_V_per_m2": 7.03, "asymmetry": 0.14, "isotope": "49Ti", "quadrupole_coupling_size_MHz": 42.0, "highest_NQR_line_MHz": 8.97}, "Ti2": {"Vzz_1e21_V_per_m2": -3.84, "asymmetry": 0.56, "isotope": "49Ti", "quadrupole_coupling_size_MHz": 22.9, "highest_NQR_line_MHz": 4.75}, "Ti3": {"Vzz_1e21_V_per_m2": 1.33, "asymmetry": 0.05, "isotope": "49Ti", "quadrupole_coupling_size_MHz": 7.96, "highest_NQR_line_MHz": 1.71}, "Au": {"Vzz_1e21_V_per_m2": 25.7, "asymmetry": 0.57, "Vzz_axis": "along a", "isotope": "197Au", "quadrupole_coupling_size_MHz": 341, "highest_NQR_line_MHz": 179}, "C": {"Vzz_1e21_V_per_m2": -0.21, "asymmetry": 0.29}}}, "structure": {"cell": {"a": 3.137, "b": 10.642, "c": 11.204}, "sites": [["Ti", "4a", 0, 0, 0], ["Ti", "4c", 0, 0.4138, 0.25], ["Ti", "8f", 0, 0.2585, 0.6034], ["Au", "4c", 0, 0.1091, 0.25], ["C", "8f", 0, 0.3654, 0.0581]], "relaxed_in": "r²SCAN", "starting_structure": "a calculated one from the Alexandria database"}, "ground_state": {"method": "r²SCAN", "program": "dft", "energy_above_hull_meV_per_atom": 60, "magnetic_order": "none"}, "notes_on_the_results": {"notes": ["By Löwdin's projections in the DFT code, Au's d orbitals hold 9.48 electrons, and dxy + dx²−y² − (dxz + dyz)/2 − dz² is −0.02, with z along the axis of Vzz. These counts move charge from anions to cations, so they compare only between sites with like neighbours, and to about 0.03 electron. A positive imbalance makes Vzz more positive, but uneven p orbitals, which aren't counted, often outweigh it.", "The gradient at Au is less sure than the known error says. Those of linear gold(I) were 11 to 38% too small, and those of square-planar gold(III) up to 1.9 mm/s off, most of all where the measured one is near zero.", "At Ti1, Ti2, Ti3 and C, a coarser mesh of k-points may change the gradient by up to a quarter, or by 0.04 × 10²¹ V/m² where it is small."]}, "run_times": {"this_property": ["r²SCAN single point with electric field gradients (14 atoms, 960 k-points): 2.0 min on 4 vCPUs (Intel Xeon).", "r²SCAN single point with electric field gradients on a coarser k-mesh as a check (14 atoms, 576 k-points): 22 s on 4 vCPUs (AMD EPYC).", "r²SCAN single point (14 atoms, 576 k-points): 14 s on 16 vCPUs (Intel Xeon).", "Together these used 13 vCPU-minutes."]}}